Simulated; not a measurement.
{"formula": "BiSbS3", "space_group": "Pnma", "property": "electronic permittivity and Born charges", "method": {"name": "HSE06 perturbation theory, with the ions held, on the structure from r²SCAN+rVV10", "program": "dft", "known_error": "In our tests of HSE06 on 19 crystals without moments, the electronic permittivity was typically 2% from the measured one, and at worst 35% too low."}, "notes": ["Those differ slightly, which adds to the error of any difference between the runs, and can by itself fail a check.", "The indices and the reflectance, at normal incidence, hold well below the gap and above the vibrations, and the polarisability is by Clausius and Mossotti's relation. A single permittivity is a mean over directions, and the single index and the reflectance follow from the mean electronic permittivity. The principal indices are listed lowest first, and the birefringence is their spread.", "Tensors have x along a and y in the plane of a and b, and a Born tensor is that of the atom at its site's listed position, with a row for each direction of the field. An element's sites are numbered in the structure's order.", "The structure's stability wasn't tested in HSE06.", "The values leave out spin–orbit coupling.", "The remaining notes are on the crystal's structure and ground state.", "Without spin–orbit coupling, the gap in r²SCAN+rVV10 of a compound of Pb, Bi or Po can be far wider than the real one, as it is in PbTe and Bi₂Te₃.", "With spin–orbit coupling a gap in r²SCAN+rVV10 is usually too narrow, so it needn't be nearer the real one than the gap without."], "caution": "Some of these results are doubtful; see the notes after them.", "structure": {"cell": {"a": 10.571, "b": 3.935, "c": 12.783}, "sites": [["Bi", "4c", 0.1668, 0.25, 0.0334], ["Sb", "4c", 0.0325, 0.25, 0.6404], ["S", "4c", 0.1383, 0.25, 0.4653], ["S", "4c", 0.3216, 0.25, 0.2059], ["S", "4c", 0.4641, 0.25, 0.6245]], "relaxed_in": "r²SCAN+rVV10", "starting_structure": "a calculated one from the Alexandria database"}, "values": {"electronic_permittivity": 9.87, "refractive_index": 3.14, "principal_refractive_indices": [2.739, 3.229, 3.417], "birefringence": 0.678, "reflectance_below_the_gap": 0.267, "electronic_polarisability_Å3_per_formula_unit": 23.7, "electronic_permittivity_tensor": [[10.4, 0, 0], [0, 11.7, 0], [0, 0, 7.5]], "born_charges_e": [{"site": "Bi", "mean": 4.97, "tensor": [[7.05, 0, 1.54], [0, 5.82, 0], [0.36, 0, 2.04]]}, {"site": "Sb", "mean": 4.44, "tensor": [[3.39, 0, 0.27], [0, 5.89, 0], [-0.04, 0, 4.05]]}, {"site": "S1", "mean": -3.24, "tensor": [[-3.58, 0, -0.82], [0, -3.85, 0], [-0.52, 0, -2.28]]}, {"site": "S2", "mean": -2.86, "tensor": [[-3.15, 0, -1.1], [0, -4.08, 0], [-0.1, 0, -1.37]]}, {"site": "S3", "mean": -3.31, "tensor": [[-3.71, 0, -0.15], [0, -3.79, 0], [-0.15, 0, -2.44]]}]}, "ground_state": {"method": "r²SCAN+rVV10", "program": "dft", "energy_above_hull_meV_per_atom": 25, "magnetic_order": "none"}, "notes_on_the_results": {"notes": ["The field's k-mesh was a little too coarse. So HSE06's response is corrected by two thirds of the change that r²SCAN shows from that mesh to a converged one, since HSE06's electronic permittivity changed by about that share in our tests. Uncorrected, the mean electronic permittivity is 9.81.", "Where the gap without exact exchange is narrow or closed, as it is here, HSE06's electronic permittivity can be far off. In our test on PbS, as HSE06 relaxed it, it was 24% too low.", "The remaining notes are on the crystal's structure and ground state.", "Another structure of this formula, one from the Materials Project in space group Pnma too but with its atoms arranged differently, lies 23 meV per atom below the crystal."]}, "run_times": {"this_property": ["HSE06 single point (20 atoms, 12 k-points): 22 s on 16 vCPUs (AMD EPYC).", "HSE06 DFPT permittivity and Born charges with their ground state, 2 runs (20 atoms): 22 min (12 k-points) and 7.5 h (63 k-points) on 32 vCPUs (AMD EPYC).", "r²SCAN DFPT permittivity and Born charges with their ground state, 2 runs (20 atoms): 91 s (12 k-points) and 6.9 min (63 k-points) on 16 vCPUs (AMD EPYC).", "r²SCAN DFPT permittivity and Born charges with their ground state (20 atoms, 32 k-points, further k-points of its own for the field's response): 80 s on 16 vCPUs (AMD EPYC).", "Together these used 255 vCPU-hours."]}}